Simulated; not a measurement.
{"conductor": "ZrSi2 (C49)", "space_group": "Cmcm (63)", "shape": "a free-standing wire along [001]", "atoms_in_the_bare_cut's_repeat": "Zr10Si20", "nominal_diameter_nm_at_r²SCAN's_lattice": 1.32, "series": ["The wires of ZrSi2 (C49) along [001]", "Conductors' bare wires of about 1.25 nm in diameter"], "about": "The ballistic conductance counts the channels that are open along the current, with the atoms at rest. It's the most that this perfect periodic structure could pass, with ideal contacts, and isn't a resistivity: a real line conducts far less once it's longer than a mean free path, and roughness can scatter its surface's states most.", "method": "Plane-wave PAW DFT in VASP, in r²SCAN, PBEsol, RPBE and PBEsol+SOC, at 450 eV, with the datasets Si and Zr_sv, about 11 Å of vacuum and no dipole correction. The structure is r²SCAN's, and in PBEsol and RPBE it's scaled evenly to that method's own bulk volume, without being relaxed again. PBEsol+SOC adds spin–orbit coupling to PBEsol's converged potential, without further self-consistency. The self-consistent run, which gives the work function, has a Gaussian smearing of 0.06 eV, and k-points that span 60 Å or more. In its fixed potential we took the bands and their slopes at 48 k-points in r²SCAN, on a mesh that is 3 times as fine near the Fermi level. Our own script then continued each level linearly across its cell of that mesh, found the chemical potential at 300 K, and averaged the number of open channels over the electrons' energies. The bulk's values are calculated likewise, along the same direction. The nominal diameter and cross-section are those of a cylinder that holds the conductor's atoms at the bulk's mean volume for an atom. The excess energy is at 0 K, over as much of the bulk crystal as its atoms make. 1 fΩ m² is 10⁻¹⁵ Ω m², and one quantum is 77.5 µS.", "structure_found_by": "Of the round cuts of about this diameter through the crystal, we took the one that breaks the fewest bonds for its girth and keeps near the formula, by a count of bonds and not by DFT. It keeps r²SCAN's bulk lattice along its axis, in the shortest repeat. PBEsol relaxed all its atoms, both as cut and from a shaken start with no symmetry. The shaken one ended no lower, to within 9 meV, so r²SCAN then relaxed the other. Longer repeats and other packings weren't searched, so it needn't be the lowest form, and a real wire might reconstruct or break up. r²SCAN's relaxation has 0.1 eV of smearing, and k-points that span 80 Å or more. With those it also tried a start with parallel moments and one with mixed signs. No moment of 0.1 μB stayed that lowers the cell by 3 meV, so the final runs start with no spin. r²SCAN was also searched again with its final run's settings, from parallel and mixed moments, and the lowest settled state is taken if it's over 3 meV lower, in that method alone and with no further relaxation.", "tests": "Our sums gave free electrons' exact conductance within 1% in one, two and three dimensions, but they can miscount at a node or a small gap, usually upwards, unless the mesh there is very fine. Several metals' bulk conductances are within about 1% of those that a second code, our DFT code, gave by another method, and CoSi's and CuAl2's within 3%. A finer mesh moved most tested bulks' by at most about 1%. In six wires, of Cu, Ru, Mo, NiAl, CoSi and NbAs, a cutoff of 600 eV, 5 Å more vacuum or denser k-points in the self-consistent run moved r²SCAN's conductance by at most 1.3%, its excess energy by 0.2% and its work function by 0.09 eV (2%). Two other settings matter more. ", "lab_check": "The conductance hasn't been checked against measurements. The work functions missed our check, on 24 clean faces of ten elements, in films of 1.5 nm or more, against Derry, Kern and Worth's recommended values (as arXiv:1902.07811 quotes them). On average r²SCAN's were 0.28 eV (5.9%) off, PBEsol's 0.20 eV (4.2%) and RPBE's 0.41 eV (8.7%), mostly too low, where our mark was 5%. Their changes between faces were 38 to 43% off, against a mark of 35%, though about 89% had the right sign.", "results": {"r²SCAN": {"ballistic_conductance_along": {"[001]": {"in_quanta_of_2e2_over_h": 3.91, "per_area_of_the_cross_section_per_fOhm_m2": 0.221, "the_bulk's_per_fOhm_m2": 0.374, "over_the_bulk's": 0.59, "quanta_with_the_chemical_potential_shifted_by_eV": {"-0.2": 4.69, "-0.1": 3.95, "+0.1": 5.63, "+0.2": 7.44}, "conductivity_over_the_bulk's_if_all_states_had_one_lifetime": 0.402}}, "density_of_states_at_the_chemical_potential_per_eV_and_atom_of_the_conductor": 0.253, "the_bulk's_density_of_states": 0.206, "work_function_eV": 3.68, "excess_energy_eV_per_atom": 0.561, "excess_energy_per_nominal_surface_J_m2": 1.77}, "PBEsol": {"lengths_scaled_by": 0.9918, "ballistic_conductance_along": {"[001]": {"in_quanta_of_2e2_over_h": 4.82, "per_area_of_the_cross_section_per_fOhm_m2": 0.277, "the_bulk's_per_fOhm_m2": 0.377, "over_the_bulk's": 0.733, "quanta_with_the_chemical_potential_shifted_by_eV": {"-0.2": 5.01, "-0.1": 4.33, "+0.1": 5.52, "+0.2": 7.21}, "conductivity_over_the_bulk's_if_all_states_had_one_lifetime": 0.423}}, "density_of_states_at_the_chemical_potential_per_eV_and_atom_of_the_conductor": 0.413, "the_bulk's_density_of_states": 0.217, "work_function_eV": 3.75, "excess_energy_eV_per_atom": 0.611, "excess_energy_per_nominal_surface_J_m2": 1.96}, "RPBE": {"lengths_scaled_by": 1.0066, "ballistic_conductance_along": {"[001]": {"in_quanta_of_2e2_over_h": 4.44, "per_area_of_the_cross_section_per_fOhm_m2": 0.248, "the_bulk's_per_fOhm_m2": 0.381, "over_the_bulk's": 0.651, "quanta_with_the_chemical_potential_shifted_by_eV": {"-0.2": 4.77, "-0.1": 4.07, "+0.1": 5.68, "+0.2": 7.51}, "conductivity_over_the_bulk's_if_all_states_had_one_lifetime": 0.4}}, "density_of_states_at_the_chemical_potential_per_eV_and_atom_of_the_conductor": 0.37, "the_bulk's_density_of_states": 0.232, "work_function_eV": 3.59, "excess_energy_eV_per_atom": 0.491, "excess_energy_per_nominal_surface_J_m2": 1.53}, "PBEsol+SOC": {"lengths_scaled_by": 0.9918, "ballistic_conductance_along": {"[001]": {"in_quanta_of_2e2_over_h": 4.83, "per_area_of_the_cross_section_per_fOhm_m2": 0.278, "the_bulk's_per_fOhm_m2": 0.377, "over_the_bulk's": 0.736, "quanta_with_the_chemical_potential_shifted_by_eV": {"-0.2": 4.81, "-0.1": 4.11, "+0.1": 5.47, "+0.2": 6.94}, "conductivity_over_the_bulk's_if_all_states_had_one_lifetime": 0.432}}, "density_of_states_at_the_chemical_potential_per_eV_and_atom_of_the_conductor": 0.412, "the_bulk's_density_of_states": 0.218}}, "agreement_on_the_conductance_per_area": {"[001]": {"range_across_methods_as_percent_of_their_mean": 22, "it_is": "below the bulk's in every method"}}, "inside_the_wire": {"about": "In r²SCAN. The shares of the conductance along [001] weigh each state by its projections on the atoms' spheres, which favour d orbitals.", "a_bond_joins_atoms_of_the_ideal_cut_within_A": 3.27, "percent_of_the_bulk's_bonds_lost": 18, "mean_change_in_a_bond's_length_percent": -1.1, "widest_distance_across_between_nuclei_A": 12.5, "percent_of_atoms_that_lost_a_bond": 67, "percent_of_the_conductance_on_those": 79}, "structure_in_r²SCAN": {"repeat_A": [[3.664, 0.0, 0.0]], "currents'_directions": {"[001]": [1.0, 0.0, 0.0]}, "atoms_A": [["Si", 2.748, 6.025, 9.225], ["Si", 0.916, 6.025, 12.22], ["Zr", 2.748, 4.197, 11.416], ["Si", 0.916, 4.24, 9.263], ["Zr", 2.748, 7.853, 11.416], ["Si", 0.916, 7.81, 9.263], ["Si", 2.748, 6.025, 13.82], ["Zr", 0.916, 6.025, 7.059], ["Si", 2.748, 2.353, 9.238], ["Si", 0.916, 2.285, 12.177], ["Si", 2.748, 9.697, 9.238], ["Zr", 0.916, 4.103, 14.369], ["Si", 0.916, 9.765, 12.177], ["Si", 2.748, 4.153, 6.128], ["Zr", 0.916, 7.947, 14.369], ["Si", 2.748, 2.073, 13.645], ["Si", 2.748, 7.897, 6.128], ["Zr", 0.916, 2.509, 7.179], ["Si", 2.748, 9.977, 13.645], ["Zr", 0.916, 9.541, 7.179], ["Zr", 2.748, 0.632, 11.222], ["Si", 0.916, 0.668, 9.182], ["Zr", 2.748, 11.418, 11.222], ["Si", 0.916, 4.034, 4.68], ["Si", 0.916, 11.382, 9.183], ["Si", 0.916, 8.017, 4.68], ["Si", 0.916, 6.025, 16.336], ["Si", 2.748, 4.539, 16.61], ["Zr", 2.748, 6.025, 4.185], ["Si", 2.748, 7.51, 16.611]]}, "run_times": ["r²SCAN relaxation of a bulk crystal, in VASP, 2 runs (6 atoms): 143 to 250 s each on 16 vCPUs (AMD EPYC, Intel Xeon).", "r²SCAN bands of a bulk crystal, in VASP (6 atoms): 4,991 s on 32 vCPUs (AMD EPYC).", "PBEsol relaxation of a bulk crystal, in VASP, 2 runs (6 atoms): 55 to 274 s each on 16 vCPUs (AMD EPYC, Intel Xeon).", "PBEsol bands of a bulk crystal, in VASP (6 atoms): 1,603 s on 32 vCPUs (Intel Xeon).", "RPBE relaxation of a bulk crystal, in VASP, 2 runs (6 atoms): 57 to 218 s each on 16 vCPUs (AMD EPYC, Intel Xeon).", "RPBE bands of a bulk crystal, in VASP (6 atoms): 1,637 s on 32 vCPUs (AMD EPYC).", "PBEsol bands with spin–orbit coupling of a bulk crystal, in VASP (6 atoms): 8,973 s on 32 vCPUs (Intel Xeon).", "PBEsol relaxation of a wire, in VASP, 2 runs (30 atoms): 737 to 937 s each on 32 vCPUs (AMD EPYC).", "r²SCAN relaxation of a wire, in VASP (30 atoms): 1,675 s on 32 vCPUs (AMD EPYC).", "r²SCAN single point of a wire, in VASP, 4 runs (30 atoms): 921 to 1,931 s each on 32 vCPUs (AMD EPYC).", "r²SCAN bands of a wire, in VASP (30 atoms): 1,563 s on 32 vCPUs (AMD EPYC).", "r²SCAN single point of a bulk crystal, in VASP (6 atoms): 411 s on 16 vCPUs (AMD EPYC).", "PBEsol bands of a wire, in VASP (30 atoms): 2,087 s on 32 vCPUs (Intel Xeon).", "PBEsol single point of a bulk crystal, in VASP (6 atoms): 112 s on 16 vCPUs (AMD EPYC).", "RPBE bands of a wire, in VASP (30 atoms): 1,339 s on 32 vCPUs (Intel Xeon).", "RPBE single point of a bulk crystal, in VASP (6 atoms): 232 s on 16 vCPUs (AMD EPYC).", "PBEsol bands with spin–orbit coupling of a wire, in VASP (30 atoms): 7,120 s on 32 vCPUs (AMD EPYC)."]}